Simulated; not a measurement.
{"formula": "Sc4MgPd2Zn", "space_group": "R-3m", "property": "Bader charges", "method": {"name": "r²SCAN, with Bader's analysis of the density", "program": "our DFT code", "known_error": "In our tests on over 100 crystals, our DFT code's and VASP's mean charges of an element differed by 0.01 e in the median, and by about 0.3 e at most, in perchlorates, where our DFT code's match a calculation with all the electrons."}, "notes": ["A Bader charge is not an oxidation state: in a salt it's usually smaller, and in an alloy it also counts how the atoms share the space.", "Our own script averages the atoms' charges, and gives any maximum of the density on a bond between two like atoms of a non-metal or metalloid to those atoms.", "Electrons between the atoms, as in an electride, count as an atom's unless the density has a maximum there."], "structure": {"cell": {"a": 4.746, "c": 23.393}, "sites": [["Sc", "6c", 0, 0, 0.1298], ["Sc", "6c", 0, 0, 0.3803], ["Mg", "3a", 0, 0, 0], ["Pd", "6c", 0, 0, 0.2557], ["Zn", "3b", 0, 0, 0.5]], "relaxed_in": "r²SCAN", "starting_structure": "a calculated one from the Alexandria database"}, "values": {"mean_charges_e": {"Sc": 1.46, "Mg": 1.14, "Pd": -2.83, "Zn": -1.33}, "mean_basin_volumes_Å3": {"Sc": 12.3, "Mg": 8.9, "Pd": 35.2, "Zn": 23.6}}, "ground_state": {"method": "r²SCAN", "program": "our DFT code", "energy_above_hull_meV_per_atom": 45, "magnetic_order": "none"}, "run_times": {"this_property": ["Our DFT code, r²SCAN single point with Bader charges (8 atoms, 784 k-points): 24 s on 4 vCPUs (AMD EPYC)."]}}